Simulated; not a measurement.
{"formula": "Rb2Zr3OF12", "space_group": "R-3m", "property": "large polarons", "method": {"name": "r²SCAN, by Fröhlich's model and Feynman's solution of it, from the band masses, the Born charges and the vibrations at Γ", "program": "dft", "known_error": "In our tests on six simple semiconductors and halides, the electrons' coupling lay within 20% of the value that follows from measurements in five (listed by Devreese, arXiv:cond-mat/0004497) and was half of it in CuCl (whose measured phonon we took from memory), and holes, edges of d or f bands and compounds of Pb, Bi or Po weren't tested."}, "notes": ["Masses are in electron masses, at the polar phonons' energy from each band edge, and α is the Fröhlich coupling. The model leaves out short-range forces, which can trap a carrier whatever its α.", "Here k is in the reciprocal vectors of the cell that is given.", "The remaining notes are on the crystal's structure and ground state.", "The gap of a halide in r²SCAN is typically 25 to 35% too narrow, by our tests."], "caution": "Some of these results are doubtful; see the notes after them.", "structure": {"cell": {"a": 7.741, "c": 29.829}, "sites": [["Rb", "3a", 0, 0, 0], ["Rb", "3b", 0, 0, 0.5], ["Rb", "6c", 0, 0, 0.1371], ["Zr", "18h", 0.151, 0.849, 0.273], ["O", "6c", 0, 0, 0.2876], ["F", "18f", 0.3513, 0, 0], ["F", "18h", 0.1119, 0.8881, 0.5944], ["F", "18h", 0.1439, 0.8561, 0.2065], ["F", "18h", 0.1636, 0.8364, 0.9257]], "relaxed_in": "r²SCAN", "starting_structure": "a measured one from the Crystallography Open Database"}, "values": {"electron_frohlich_coupling": null, "electron_polaron_binding_meV": null, "electron_polaron_mass_m_e": null, "hole_frohlich_coupling": 29.8, "hole_polaron_binding_meV": null, "hole_polaron_mass_m_e": null, "mean_longitudinal_polar_phonon_meV": 48}, "ground_state": {"method": "r²SCAN", "program": "dft", "energy_above_hull_meV_per_atom": 0, "magnetic_order": "none"}, "notes_on_the_results": {"notes": ["ε∞ is 2.51 and ε₀ is 9.96, and 1/ε∞ − 1/ε₀, as a mean over directions, is 0.297. The longitudinal polar modes that screen most lie between 22 and 83 meV. One mean stands for them only roughly.", "Electrons, at the zone-boundary point k = (0, 0, 1.5): the conductivity mass is 74, and α uses ⟨√m⟩² = 45, over 2 bands. Summed over the polar modes, α is 35.47, and with a mean phonon of 47 meV the length √(ħ/2mω) is 1.3 Å. The polaron is bound by 6400 meV, and its mass is 3900000. With the band's anisotropy, the coupling is taken to add to the polaron's mass as α = 40.61 would in a round band. The bands' mixing, which is left out, would make the polaron heavier. By direction and band, the masses run from about 3.7 to 300 or more, so one mass stands for them only roughly. The polaron's binding and mass are unsure, since so strongly coupled a carrier may well trap itself and hop, which a large polaron's model doesn't describe. None of these numbers for the electrons counts as a value, since in r²SCAN another valley at a point near k = (0.33, 0.33, 0), or a flat stretch of the band, lies within 0.05 eV of their edge, and the model leaves that out.", "Holes, at the zone-boundary point k = (0, 0, 1.5): the conductivity mass is 27, and α uses ⟨√m⟩² = 32. Summed over the polar modes, α is 29.80, and with a mean phonon of 47 meV the length √(ħ/2mω) is 1.6 Å. The polaron is bound by 4580 meV, and its mass is 490000. The polaron's binding and mass count as no value, since so strongly coupled a carrier may well trap itself and hop, which a large polaron's model doesn't describe."]}, "run_times": {"this_property": ["r²SCAN DFPT Γ-point phonons, permittivity and Born charges with their ground state (36 atoms, 25 k-points, further k-points of its own for the field's response): 3.4 min on 16 vCPUs (Intel Xeon).", "r²SCAN single point with band energies, 3 runs (36 atoms, 25 k-points): from 12 s (bands at 8 k-points) to 27 s (bands at 56 k-points) on 16 vCPUs (Intel Xeon), summing to 57 s.", "Together these used 69 vCPU-minutes."]}}